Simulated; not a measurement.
{"formula": "NH4K5Zn4Sn5S17", "space_group": "I-4m2", "property": "band gap under pressure", "method": {"name": "r²SCAN+rVV10, from cells of slightly less and more volume with the shape and atoms relaxed, at 0 K", "program": "dft", "known_error": "In our tests of r²SCAN on nine mostly stiff crystals without moments, the gap's dE/d ln V was on average 1.0 eV from the measured one and its dE/dP 7 meV per GPa, though a soft crystal's error per GPa can be many times that."}, "notes": ["The slopes leave out spin–orbit coupling, which can change them.", "The remaining notes are on the crystal's structure and ground state.", "The gap in r²SCAN+rVV10 is typically 20 to 30% too narrow, by our tests."], "caution": "Some of these results are doubtful; see the notes after them.", "values": {"gap_slope_with_pressure_meV_per_GPa": 14.4, "gap_slope_with_log_volume_eV": -0.33, "least_direct_gap_slope_with_log_volume_eV": -0.18, "hydrostatic_bulk_modulus_GPa": 22.9}, "structure": {"cell": {"a": 13.813, "c": 9.343}, "sites": [["K", "2a", 0, 0, 0], ["K", "8g", 0.2636, 0.2636, 0], ["Zn", "8i", 0.1386, 0, 0.3583], ["Sn", "2c", 0, 0.5, 0.25], ["Sn", "8i", 0.224, 0, 0.7285], ["N", "2d", 0, 0.5, 0.75], ["H", "8i", 0.44, 0, 0.1855], ["S", "2b", 0, 0, 0.5], ["S", "8i", 0.2825, 0, 0.4886], ["S", "8i", 0.3585, 0, 0.9022], ["S", "16j", 0.1363, 0.1428, 0.7872]], "relaxed_in": "r²SCAN+rVV10", "starting_structure": "a measured one from the Crystallography Open Database"}, "ground_state": {"method": "r²SCAN+rVV10", "program": "dft", "energy_above_hull_meV_per_atom": 17, "band_gap_eV": 1.88, "band_gap_with_spin_orbit_eV": 1.88, "magnetic_order": "none"}, "notes_on_the_results": {"notes": ["With 2% less and more volume (steps of 0.02 in ln V), and the shape and atoms relaxed, the pressure changes by +0.48 and −0.44 GPa, which is a bulk modulus of 22.9 GPa. Each 1% of volume changes a by 0.23% and c by 0.54%.", "The r²SCAN+rVV10 gap changes by +5 meV when squeezed and by −8 meV when stretched, so dE/d ln V is −0.33 eV and dE/dP is 14.4 meV per GPa.", "The least direct gap changes by +2 meV when squeezed and by −5 meV when stretched, so its dE/d ln V is −0.18 eV and its dE/dP is 7.7 meV per GPa. The two sides differ, so that slope is rough.", "Its elastic constants didn't settle whether the structure is mechanically stable, and these results are for it with its symmetry kept.", "A slope of under 1 eV in the volume is within the method's error, so even its sign is unsure."]}, "run_times": {"this_property": ["r²SCAN+rVV10 relaxation in a fixed cell, 5 runs (36 atoms, 45 k-points): from 23 s (1 step) to 57 s (5 steps) on 16 vCPUs (AMD EPYC), summing to 3.4 min.", "r²SCAN+rVV10 single point with band energies, 3 runs (36 atoms, 3×3×3 k-mesh): from 17 s (bands at 11 k-points) to 35 s (bands at 28 k-points) on 16 vCPUs (AMD EPYC), summing to 78 s.", "Together these used 75 vCPU-minutes."]}}